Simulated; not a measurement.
{"formula": "Y4Pd3Ge", "space_group": "Pmm2", "property": "surface energy and work function", "of": {"face": "(0 1 1)", "terminations": ["Y, with Pd at 0.21 Å, Pd at 0.88 Å, Y at 1.11 Å, Y at 2.00 Å and Ge at 2.23 Å beneath it as cut", "Y, with Pd at 0.22 Å and Ge at 0.90 Å beneath it as cut"]}, "method": {"name": "r²SCAN on a slab", "program": "dft", "known_error": "In our r²SCAN tests, work functions were 0.2 eV too low on average and up to 0.7 (37 faces of 16 crystals), and five elements' mean surface energies within 21% of measurement; compounds' are untested."}, "notes": ["The surface stress is rough: in our test on one face of a metal, it went from 0.8 to 1.9 N/m with the mesh and the thickness.", "The cut breaks 17.8 Y–Pd (2.95 to 2.99 Å), 4.4 Y–Ge (2.98 Å), 4.4 Y–Y (3.67 to 3.68 Å), 2.2 Pd–Ge (2.79 Å) and 2.2 Pd–Pd (2.82 Å) bonds per nm², for the two new faces together.", "The slab's two sides differ, so its energy and stress are their means, and any pair of numbers is in the order of the terminations.", "The slab is bare and stoichiometric. A learned potential (PET-OMat) chose its cut and starting positions, from which r²SCAN relaxed it, with its middle held. A reconstruction may have been missed, and no other thickness was tried."], "structure": {"cell": {"a": 3.902, "b": 4.343, "c": 10.699}, "sites": [["Y", "1a", 0, 0, 0], ["Y", "1b", 0, 0.5, 0.2773], ["Y", "1c", 0.5, 0, 0.498], ["Y", "1d", 0.5, 0.5, 0.7749], ["Pd", "1a", 0, 0, 0.7217], ["Pd", "1b", 0, 0.5, 0.5534], ["Pd", "1c", 0.5, 0, 0.2185], ["Ge", "1d", 0.5, 0.5, 0.0546]], "relaxed_in": "r²SCAN", "starting_structure": "a calculated one from the Alexandria database", "slab": {"atoms": 24, "thickness_A": 12.1, "surface_cell": {"a": 3.9, "b": 11.55, "gamma": 90.0}}}, "values": {"mean_surface_energy_J_per_m2": 1.47, "work_function_eV": [3.59, 3.35], "mean_tensile_surface_stress_averaged_over_directions_N_per_m": 0.9, "outer_atoms_move_out_from_slab_middle_A": [{"Y": -0.23}, {"Y": -0.2}]}, "ground_state": {"method": "r²SCAN", "program": "dft", "energy_above_hull_meV_per_atom": 24, "magnetic_order": "none"}, "notes_on_the_results": {"notes": ["Another cut of this face gives 1.51 J/m², as the mean of its two sides."]}, "run_times": {"this_property": ["The learned potential PET-OMat, first guess at the structure, which DFT may not use (8 atoms): 8 s on 4 vCPUs (AMD EPYC).", "The learned potential PET-OMat, screening and relaxations of candidate slabs, 3 runs (at most 112 atoms): from 21 s (1 face) to 2.1 min (13 faces) on 16 vCPUs (Intel Xeon), summing to 3.1 min.", "r²SCAN relaxation in a fixed cell, 5 runs (cell with vacuum): from 13 s (8 atoms, 90 k-points, 4 steps) to 3.4 min (24 atoms, 40 k-points, 4 steps) on 16 vCPUs, summing to 6.3 min.", "r²SCAN single point, 2 runs (8 atoms, 182 k-points, cell with vacuum): 49 to 52 s each on 4 vCPUs (Intel Xeon).", "r²SCAN single point, 6 runs: from 31 s (8 atoms, 1,274 k-points) to 60 s (8 atoms, 1,190 k-points) on 16 vCPUs, summing to 4.3 min.", "Together these used 3.8 vCPU-hours.", "These runs were for 5 cuts of its faces together."]}}